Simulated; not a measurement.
{"material": "Fd-3m YPt₂(111) on I4/mcm FeSn₂(110)", "family": "joints between two conductors", "design": {"substrate": "FeSn2", "film": "YPt2", "fit": 1}, "method": "One abrupt interface between two stoichiometric slabs in vacuum, at 0 K, with the film strained to the substrate. Indices are on the axes of each space group's standard setting. Each crystal was relaxed beforehand in r²SCAN+rVV10 in VASP. The learned potential PET-MAD ranked its faces and endings, and with D3 chose the arrangement, and but for magnetic metals and some other magnets set the film's thinning and inner displacements and each slab's far face, which DFT holds as they are. r²SCAN+rVV10 in our DFT code (PAW, 480 eV, dipole correction) relaxed up to 6 Å on each side of the interface, and the same atoms of each slab alone, for up to three pairs of endings. The values are those of the pair with the highest work of separation less the cost of its two cuts, which is the potential's less what the bare slabs gain in DFT.", "check_against_measurements": {"summary": "The works were compared with published values for 30 pairs. The 6 pairs of solid elements, whose values rest on estimated surface energies, were 0.27 J/m² off (root mean square), but the 24 of a metal on a carbide, nitride or boride, mostly measured as liquid drops and then raised by 28% (the median by which the solid metals' calculated surface energies exceed their liquids' measured surface tensions), were 1.3 J/m² too high on average, and their differences hardly beat predicting none (1.15 against 1.26 J/m²). The work functions of 41 faces, nearly all of elements, were 0.31 eV off, and 0.11 eV too low on average. Works between other compounds, and the distance, are unchecked. About a fifth of the library was added after this comparison: most of its magnets, ordered alloys and semimetals, every crystal of over 24 atoms, and those with Pr, Nd or a noble gas.", "properties": {"work of separation": {"bar": "missed, with an error in a change of 1.18 J/m², against a bar of 0.45 and 1.44 for predicting no change", "least_change_taken_as_resolved": "1.45 J/m²"}, "contact potential": {"bar": "missed, with an error in a change of 0.41 eV, against a bar of 0.30 and 0.82 for predicting no change", "least_change_taken_as_resolved": "0.45 eV"}}}, "warnings": ["r²SCAN often makes a magnetic metal's moments too large, as it may FeSn₂'s.", "Nothing tests how far the two crystals would react in time, or whether this interface could be grown. Other faces, endings or oxygen contents can give very different values."], "substrate": {"formula": "FeSn2", "space_group": "I4/mcm", "lattice_lengths_A": [6.555, 6.555, 5.298], "face": "(110)", "cells_in_the_ending": 1, "outer_planes_before_relaxing": "Sn₂, Fe₄ at 0.8 Å, Sn₂ at 1.6 Å", "on_the_relaxed_bare_face": "each element's outermost atom lies at a depth of 0.0 Å for Sn and 1.0 Å for Fe", "space_group_note": "The group is that without the spins. The cell was relaxed in a magnetic order of lower symmetry.", "bare_work_function_eV": 4.48}, "film": {"formula": "YPt2", "space_group": "Fd-3m", "lattice_lengths_A": [7.633, 7.633, 7.633], "face": "(111)", "cells_in_the_ending": 1, "outer_planes_before_relaxing": "Y, Pt at 0.6 Å, Y at 1.1 Å, Pt₃ at 2.8 Å", "on_the_relaxed_bare_face": "each element's outermost atom lies at a depth of 0.0 Å for Y and 0.5 Å for Pt", "note": "The lattice lengths are the unstrained crystal's, and the bare levels the strained film's.", "bare_work_function_eV": 3.8}, "fit": "2 cells of YPt₂(111) on 1 of FeSn₂(110), with [10-1] along [001], in 49.1 Å² and 72 atoms; the film is strained by −0.8% and −1.8% in the plane and +1.1% along its normal", "values": {"work_of_separation_J_per_m2": 2.92, "shortest_distance_across_A": 2.64, "contact_potential_eV": -0.68}, "standard_errors": {}, "definitions": {"work_of_separation_J_per_m2": "The energy to part the interface into two relaxed slabs, with the film still strained.", "shortest_distance_across_A": "The shortest distance between an atom of the substrate and one of the film.", "contact_potential_eV": "The film's work function less the substrate's, on the bare faces that join."}, "search": ["the learned potential PET-MAD, with D3's dispersion, relaxed 72 placings of 9 pairs of endings, and has a work of separation of 3.41 J/m² for this one", "FeSn₂ ends, before relaxing and in one cell of its face, in Sn₂, Fe₄ at 0.8 Å, Sn₂ at 1.6 Å", "YPt₂ ends, before relaxing and in one cell of its face, in Y, Pt at 0.6 Å, Y at 1.1 Å, Pt₃ at 2.8 Å", "the potential has no spin, and was given Cr in place of Fe", "in the search, magnetic FeSn₂ kept its bulk's structure throughout"], "other_endings": ["in the same DFT with YPt₂ ending in Pt₃, Y at 1.7 Å, Pt at 2.2 Å, Y at 2.8 Å, which ranks 0.37 J/m² behind: contact potential +0.47 eV and work of separation 2.52 J/m², with a bare work function of 4.96 eV for YPt₂ and Pt–Fe nearest across (its joined cell's furthest atom, of Pt, moved 0.43 Å)", "in the same DFT with YPt₂ ending in Y, Pt₃ at 1.7 Å, which ranks 0.59 J/m² behind: contact potential −1.86 eV and work of separation 2.33 J/m², with a bare work function of 2.62 eV for YPt₂ and Pt–Sn nearest across (its joined cell's furthest atom, of Sn, moved 0.47 Å)"], "bonding": "shortest distance across 2.64 Å (Pt–Sn, the film's atom first); contacts within 1.17 times their covalent radii and 0.7 Å of both atoms' shortest: Pt–Sn 4.1 per nm² at 2.64 Å, Pt–Fe 8.1 per nm² at 2.91 Å, Y–Sn 16.3 per nm² at 3.11–3.18 Å, Y–Fe 16.3 per nm² at 3.44–3.47 Å", "magnetism": ["bulk FeSn₂ is antiferromagnetic, with 2.4 µB on Fe, which came lowest from 7 collinear starts in VASP's r²SCAN before it was relaxed, by 20 meV for each magnetic atom; longer and non-collinear orders weren't tried, and the real crystal's may differ", "in our DFT code's spheres, which differ from VASP's, its magnetic atoms nearest the interface have 2.7 µB on Fe, against 2.7 µB on Fe at the bare face; inside the slab they have 2.5 µB on Fe", "FeSn₂'s cells are counted as magnetic ones, and its slab's moments needn't cancel", "with spins started as in the bulk, the joined cell has 0.0 µB, and its parts 0.0"], "moments_of_the_structures_atoms_bohr_magnetons": [0.05, 0.04, -0.05, -0.04, 0.0, -0.0, 2.57, 2.57, -2.57, -2.57, 0.0, -0.0, 0.0, 0.0, -0.0, -0.0, 0.0, -0.0, 2.46, 2.46, -2.46, -2.46, -0.0, 0.0, 0.0, -0.01, -0.0, 0.01, 0.01, -0.01, 2.67, 2.67, -2.67, -2.67, -0.01, 0.01, 0.0, 0.0, 0.0, -0.0, -0.0, 0.0, -0.0, -0.0, -0.0, -0.01, -0.0, 0.0, 0.01, 0.01, 0.0, -0.02, 0.01, -0.01, -0.0, -0.0, -0.0, 0.0, 0.0, -0.0, 0.0, 0.0, 0.0, 0.01, 0.0, -0.0, -0.01, -0.01, -0.0, 0.02, -0.01, 0.01], "structure": {"cell_A": [[5.298, 0.0, 0.0], [0.0, 9.27, 0.0], [0.0, 0.0, 38.4]], "symbols": "Sn Sn Sn Sn Sn Sn Fe Fe Fe Fe Sn Sn Sn Sn Sn Sn Sn Sn Fe Fe Fe Fe Sn Sn Sn Sn Sn Sn Sn Sn Fe Fe Fe Fe Sn Sn Pt Pt Pt Y Pt Y Pt Pt Pt Y Pt Y Pt Pt Pt Y Pt Y Pt Pt Pt Y Pt Y Pt Pt Pt Y Pt Y Pt Pt Pt Y Pt Y", "substrate_atoms": 36, "positions_from_the_learned_potential_A": [[2.65, 3.81, 6.54], [0.0, 5.46, 6.54], [0.0, 8.45, 6.54], [2.65, 0.82, 6.54], [0.0, 2.32, 8.04], [2.65, 6.95, 8.04], [1.32, 0.0, 8.86], [3.97, 0.0, 8.86], [3.97, 4.63, 8.86], [1.32, 4.63, 8.86], [2.65, 2.32, 9.68], [0.0, 6.95, 9.68], [2.65, 8.45, 11.18], [0.0, 0.82, 11.18], [0.0, 3.81, 11.18], [2.65, 5.46, 11.18], [0.0, 6.95, 12.67], [2.65, 2.32, 12.67], [1.32, 4.63, 13.5], [3.97, 4.63, 13.5], [3.97, 0.0, 13.5], [1.32, 0.0, 13.5], [2.65, 6.95, 14.32], [0.0, 2.32, 14.32], [2.65, 3.81, 15.81], [0.0, 5.46, 15.81], [0.0, 8.45, 15.81], [2.65, 0.82, 15.81], [0.0, 2.32, 17.31], [2.65, 6.95, 17.31], [1.32, 0.0, 18.13], [3.97, 0.0, 18.13], [3.97, 4.63, 18.13], [1.32, 4.63, 18.13], [2.65, 2.32, 18.95], [0.0, 6.95, 18.95], [1.35, 9.09, 31.84], [3.96, 9.09, 31.84], [2.66, 2.11, 31.86], [0.01, 2.13, 30.69], [0.01, 8.29, 29.7], [2.66, 0.57, 29.22], [3.98, 7.52, 27.52], [1.33, 7.52, 27.52], [0.01, 0.56, 27.53], [2.65, 0.57, 25.87], [0.0, 2.09, 25.31], [0.01, 8.29, 24.86], [3.96, 1.38, 23.08], [1.33, 1.38, 23.07], [2.64, 8.34, 23.16], [5.29, 8.4, 21.65], [2.65, 0.41, 20.77], [5.3, 2.13, 20.44], [4.0, 4.46, 31.84], [1.31, 4.46, 31.84], [0.01, 6.74, 31.86], [2.66, 6.76, 30.69], [2.65, 3.65, 29.7], [0.01, 5.2, 29.22], [1.33, 2.88, 27.52], [3.98, 2.88, 27.52], [2.66, 5.2, 27.53], [0.01, 5.2, 25.87], [2.65, 6.73, 25.31], [2.65, 3.66, 24.86], [1.31, 6.02, 23.08], [3.97, 6.01, 23.07], [5.29, 3.7, 23.16], [2.64, 3.76, 21.66], [5.3, 5.05, 20.76], [2.65, 6.76, 20.44]], "relaxed_positions_A": [[2.65, 3.81, 6.54], [0.0, 5.46, 6.54], [0.0, 8.45, 6.54], [2.65, 0.82, 6.54], [0.0, 2.32, 8.04], [2.65, 6.95, 8.04], [1.32, 0.0, 8.86], [3.97, 0.0, 8.86], [3.97, 4.63, 8.86], [1.32, 4.63, 8.86], [2.65, 2.32, 9.68], [0.0, 6.95, 9.68], [2.65, 8.45, 11.18], [0.0, 0.82, 11.18], [0.0, 3.81, 11.18], [2.65, 5.46, 11.18], [0.0, 6.95, 12.67], [2.65, 2.32, 12.67], [1.32, 4.63, 13.5], [3.97, 4.63, 13.5], [3.97, 0.0, 13.5], [1.32, 0.0, 13.5], [2.65, 6.95, 14.31], [0.0, 2.31, 14.31], [2.65, 3.81, 15.82], [0.0, 5.44, 15.82], [0.0, 8.45, 15.82], [2.65, 0.81, 15.82], [0.0, 2.31, 17.27], [2.65, 6.94, 17.27], [1.35, -0.01, 18.21], [3.95, -0.01, 18.21], [4.0, 4.62, 18.21], [1.3, 4.62, 18.21], [2.65, 2.36, 18.78], [-0.0, 6.99, 18.78], [1.35, 9.19, 31.8], [3.96, 9.19, 31.8], [2.65, 2.2, 31.81], [0.0, 2.22, 30.64], [0.0, 8.38, 29.65], [2.65, 0.66, 29.18], [3.98, 7.61, 27.48], [1.33, 7.61, 27.48], [0.0, 0.66, 27.48], [2.65, 0.66, 25.82], [0.0, 2.2, 25.27], [0.0, 8.39, 24.79], [3.96, 1.48, 23.03], [1.33, 1.48, 23.03], [2.65, 8.43, 23.1], [5.3, 8.5, 21.59], [2.65, 0.59, 20.74], [5.3, 2.26, 20.41], [4.0, 4.55, 31.8], [1.31, 4.55, 31.8], [0.0, 6.84, 31.81], [2.65, 6.86, 30.64], [2.65, 3.75, 29.65], [0.01, 5.3, 29.18], [1.33, 2.98, 27.48], [3.98, 2.98, 27.48], [2.65, 5.29, 27.48], [0.0, 5.3, 25.82], [2.65, 6.84, 25.27], [2.65, 3.75, 24.79], [1.31, 6.11, 23.03], [3.98, 6.11, 23.03], [5.3, 3.8, 23.1], [2.65, 3.87, 21.58], [5.3, 5.23, 20.74], [2.65, 6.9, 20.41]], "largest_force_eV_per_A": 0.074}, "run_times": ["structure search with the learned potential PET-MAD and D3 (72 atoms): 208 s on 16 vCPUs (AMD EPYC).", "r²SCAN+rVV10 relaxation of a slab in our DFT code, 6 runs (36 to 72 atoms): 33 to 816 s each on 16 vCPUs (AMD EPYC, Intel Xeon).", "r²SCAN+rVV10 single point of a slab in our DFT code, 7 runs (36 to 72 atoms): 42 to 1,931 s each on 16 vCPUs (AMD EPYC).", "r²SCAN+rVV10 relaxation of a slab in our DFT code (72 atoms): 1,323 s on 16 vCPUs (AMD EPYC)."]}